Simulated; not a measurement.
{"formula": "Sr2CaGeN", "space_group": "P4/mmm", "property": "magnetic moments under pressure", "method": {"name": "r²SCAN+rVV10, from cells of slightly less and more volume with the shape and atoms relaxed, at 0 K", "program": "dft", "known_error": "In our tests of r²SCAN on three strongly magnetic metals, the net moment's fall with pressure was within 12% of the measured one in two of them, but three times too small in YFe₂, and in 29 crystals whose d ln m/d ln V was 1 or more, another meta-GGA found no magnetic order in half, and typically differed by a factor of two in the rest."}, "caution": "The crystal's structure or ground state is in some doubt; see the notes after the results.", "values": {"log_moment_slope_with_log_volume": null, "hydrostatic_bulk_modulus_GPa": 52.0}, "structure": {"cell": {"a": 5.172, "c": 4.724}, "sites": [["Sr", "2e", 0, 0.5, 0.5], ["Ca", "1a", 0, 0, 0], ["Ge", "1c", 0.5, 0.5, 0], ["N", "1b", 0, 0, 0.5]], "relaxed_in": "r²SCAN+rVV10", "starting_structure": "a calculated one from the Alexandria database"}, "ground_state": {"method": "r²SCAN+rVV10", "program": "dft", "energy_above_hull_meV_per_atom": 64, "magnetic_order": "ferromagnetic", "kind_of_order_is_decided_in_this_method": false}, "notes_on_the_results": {"notes": ["With 2% less and more volume (steps of 0.02 in ln V), and the shape and atoms relaxed, in the same magnetic order, the pressure changes by +1.08 and −1.00 GPa, which is a bulk modulus of 52.0 GPa. Each 1% of volume changes a by 0.37% and c by 0.25%.", "The moments are too weak for a slope, at 0.027 μB per atom. From the squeezed cell to the stretched one, the integral of the spin density's size is 0.027, 0.027 and 0.026 μB per atom.", "The remaining notes are on the crystal's structure and ground state.", "The magnetic order is undecided, since a rougher run with opposed spins, which are slight within the atomic spheres, ended near or below parallel spins and wasn't followed up. DFT often gives a metal weak moments that the real one lacks, so this one's may not be real."]}, "run_times": {"this_property": ["r²SCAN+rVV10 relaxation in a fixed cell, 5 runs (5 atoms, 686 k-points, spin-polarised, 1 step): 10 to 14 s each on 16 vCPUs, summing to 57 s."]}}